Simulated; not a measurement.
{"formula": "Ba2Mg3Bi4", "space_group": "Cmce", "property": "Bader charges", "method": {"name": "r²SCAN+rVV10, with Bader's analysis of the density", "program": "our DFT code", "known_error": "In our tests on over 100 crystals, our DFT code's and VASP's mean charges of an element differed by 0.01 e in the median, and by about 0.3 e at most, in perchlorates, where our DFT code's match a calculation with all the electrons."}, "notes": ["Sites are numbered by element in the order of the structure's list, and are given only where an element's atoms differ by 0.05 e or more.", "A Bader charge is not an oxidation state: in a salt it's usually smaller, and in an alloy it also counts how the atoms share the space.", "Our own script averages the atoms' charges, and gives any maximum of the density on a bond between two like atoms of a non-metal or metalloid to those atoms.", "Electrons between the atoms, as in an electride, count as an atom's unless the density has a maximum there.", "The values leave out spin–orbit coupling."], "values": {"mean_charges_e": {"Ba": 1.23, "Mg": 1.47, "Bi": -1.71}, "charges_of_unlike_sites_e": {"Bi1": -1.49, "Bi2": -1.94}, "mean_basin_volumes_Å3": {"Ba": 28.6, "Mg": 8.7, "Bi": 49.0}}, "structure": {"cell": {"a": 6.925, "b": 17.634, "c": 9.153}, "sites": [["Ba", "8f", 0, 0.115, 0.4177], ["Mg", "4a", 0, 0, 0], ["Mg", "8e", 0.25, 0.2845, 0.25], ["Bi", "8e", 0.25, 0.4506, 0.25], ["Bi", "8f", 0, 0.1897, 0.0569]], "relaxed_in": "r²SCAN+rVV10", "starting_structure": "a calculated one from the Alexandria database"}, "ground_state": {"method": "r²SCAN+rVV10", "program": "our DFT code", "energy_above_hull_meV_per_atom": 50, "magnetic_order": "none"}, "run_times": {"this_property": ["Our DFT code, r²SCAN+rVV10 single point with Bader charges (18 atoms, 160 k-points): 15 s on 16 vCPUs (AMD EPYC)."]}}